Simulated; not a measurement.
{"step": "CCHCHCHCC* → CCCHCHCC* + H*", "face": "NiAl(110)", "about": "Part of a network of reactions for the thermal atomic layer deposition of NiAl on itself. The slab was cut from the crystal at rev-vdW-DF2's lattice (a = 2.881 Å), and is 6.2 Å thick, with its lowest 50% of atoms held and Al and Ni outermost. In rev-vdW-DF2 it had the lowest surface energy of 8 endings of 5 low-index faces that aren't polar, each in its smallest cell, at chemical potentials midway between those of the film's equilibria with its two neighbouring solids. In rev-vdW-DF2's tests of this slab with Cl, CO and an adatom, a finer k-mesh than the energies' moved an energy of adsorption by up to 0.02 eV (1.2%), a wider cell (where the site was the same) by 0.01 eV (1.1%), and more held layers by 0.04 eV (2.9%), where the percentages are of those energies' mean size.", "method": "Plane-wave PAW DFT in our DFT code. rev-vdW-DF2 made the structures and vibrations, from starts that learned potentials proposed, and r²SCAN+rVV10, optB88-vdW and RPBE are single points on those structures. optB88-vdW is close kin to rev-vdW-DF2, so their agreement shows little, and RPBE has no dispersion, so it binds large fragments too weakly. A star marks what is adsorbed. Each fragment is alone in its cell on a clean face, where a film that grows is crowded and rough. Energies are electronic, with no zero-point energy unless they say so. The slab is Al32Ni32, with its lowest 32 atoms held, in a cell of 0.94 nm² by 25 Å, with a dipole correction. Its k-mesh is 2×2 shifted for structures and 3×3 for energies, which are extrapolated from a Gaussian smearing of 0.2 eV. Each energy had a search for lower electronic states. rev-vdW-DF2's also tested for a magnet, and the other methods have spin only where it found one. Wavenumbers are with the slab held still, so by the reduced mass the stretch of a bond to one of its atoms is too low, by up to about half where that atom is much the lighter. Reactants and products are each at their lowest found, and apart, from runs that aren't among those timed here. Atoms count as bonded within 1.22 times the sum of their covalent radii plus 0.1 Å, and hollows of different stacking aren't told apart.", "search": "The learned potential PET-MAD began 18 scans and 40 guesses with the bonds half made, and refined the lowest, which it also tried at 24 other places. Another learned potential climbed from 32 copies of the lowest tops. DFT tried 2 of the lowest paths, and a lower one may exist. Moves between sites and conformers are taken to be faster than the step. One calculator jumped between all these structures, which is the likely cause of any warning on its trajectory's energy.", "known_errors": ["Against 15 barriers of small molecules on Ru, Rh, Ir and NiAl, derived from measurements (three are those of functionals that match molecular beams, one of them RPBE), the mean absolute error was 0.41 eV (46% of the mean size) in rev-vdW-DF2, 0.50 (55%) in r²SCAN+rVV10, 0.35 (39%) in optB88-vdW and 0.16 (18%) in RPBE. On average rev-vdW-DF2 put the 7 from the gas 0.56 eV (77%) too low, the 5 splittings on the surface 0.29 eV (31%) too low and the 3 recombinations 0.28 eV (22%) too high. In rev-vdW-DF2, 29 differences between them of over 0.2 eV (0.87 on average) were 58% off, and 86% had the right sign. So rev-vdW-DF2 missed our pass mark (0.2 eV and 25%, with differences under 50% off and 85% right in sign). RPBE met it. Trends between faces are barely tested. No measured case had a halogen, a precursor or a large ligand, or was on Mo or a silicide.", "A random 162 steps were searched again on PET-MAD alone, about three times as hard and from another seed. In rev-vdW-DF2 its top was over 0.1 eV lower (about 14% of a typical barrier) in 24, and that much higher in 11. Only 10 of the lower ones were converged saddles that lead to the products, and those were at most 0.5 eV lower.", "As a test of the program alone, VASP made r²SCAN+rVV10 single points on the same structures for 1099 steps of smaller fragments without spin. Its barriers differed from our DFT code's by a mean 0.004 eV (0.6% of their mean size), and by at most 0.03."], "outcome": "The top is a saddle that was converged on DFT's forces, with a negative curvature along its mode. DFT relaxations from its two sides gave the structures before and after it. Those could stop at 0.05 eV/Å, so either may be a shelf and no true minimum.", "top_above_the_reactants_eV": {"rev-vdW-DF2": 1.02, "r²SCAN+rVV10": 0.96, "optB88-vdW": 1.12, "RPBE": 1.31, "range": "0.35 eV, 32% of their mean size (0.16 eV without RPBE)"}, "reaction_energy_eV": {"rev-vdW-DF2": 0.17, "r²SCAN+rVV10": 0.03, "optB88-vdW": 0.25, "RPBE": 0.47, "range": "0.44 eV, 191% of their mean size (0.22 eV without RPBE)", "signs": "too near zero to tell"}, "rates": {"about": "By transition-state theory, at kT/h over the highest in free energy of the top and the two sides, with no tunnelling, diffusion or count of equivalent paths. Where two fragments meet, a constant is per site, and is to be multiplied by both coverages. The adsorbate's atoms vibrate harmonically on a rigid slab, with imaginary modes and those under 50 cm⁻¹ raised to that, which understates the entropy of what is loosely bound.", "°C": [200, 300, 400], "forward": {"rev-vdW-DF2_zero_point_change_to_the_top_eV": -0.2, "rev-vdW-DF2_prefactor_over_the_top_at_300_°C_per_s": "5.4e+12", "log10_rate_constant_per_s": {"rev-vdW-DF2": [3.9, 5.5, 6.7], "r²SCAN+rVV10": [4.5, 6.0, 7.1], "optB88-vdW": [2.9, 4.7, 6.0], "RPBE": [0.8, 3.0, 4.5], "range": [3.7, 3.0, 2.6], "range_without_RPBE": [1.6, 1.3, 1.1]}}, "backward": {"rev-vdW-DF2_zero_point_change_to_the_top_eV": -0.01, "rev-vdW-DF2_prefactor_over_the_top_at_300_°C_per_s": "5.5e+12", "log10_rate_constant_per_s": {"rev-vdW-DF2": [3.7, 5.3, 6.4], "r²SCAN+rVV10": [2.8, 4.6, 5.8], "optB88-vdW": [3.5, 5.1, 6.3], "RPBE": [3.8, 5.4, 6.5], "range": [1.0, 0.8, 0.7], "range_without_RPBE": [0.9, 0.7, 0.6]}}}, "in_rev-vdW-DF2": {"apart": {"CCHCHCHCC*": "C to 2 Al and 2 Ni; C to 1 Ni; C to 1 Al and 2 Ni", "CCCHCHCC*": "C to 2 Al and 2 Ni (×2); C to 1 Al and 1 Ni (×2)", "H*": "H to 1 Al and 2 Ni"}, "along_the_path": {"before": {"eV_against_the_top_on_the_structures_mesh": -0.57, "parting_C7–H8_Å": 1.1, "bonded": "C to 2 Al and 2 Ni (×2); C to 1 Al and 1 Ni; C to 1 Ni"}, "top": {"eV_against_the_top_on_the_structures_mesh": 0.0, "parting_C7–H8_Å": 1.54, "bonded": "C to 2 Al and 2 Ni (×2); C to 1 Al and 1 Ni (×2); H to 1 Ni"}, "after": {"eV_against_the_top_on_the_structures_mesh": -0.79, "parting_C7–H8_Å": 2.69, "bonded": "C to 2 Al and 2 Ni (×2); C to 1 Al and 1 Ni (×2); H to 2 Ni"}}, "at_the_top": {"bonds_to_the_slab_Å": {"C1–Ni(s)": [1.93, 2.07], "C1–Al(s)": [2.04, 2.39], "C2–Ni(s)": [2.11], "C2–Al(s)": [2.12], "C7–Ni(s)": [2.04], "C7–Al(s)": [2.27], "H8–Ni(s)": [1.53], "C9–Ni(s)": [1.91, 2.1], "C9–Al(s)": [2.04, 2.39]}, "own_bonds_Å": {"C1–C2": 1.35, "C2–C3": 1.4, "C3–H4": 1.09, "C3–C5": 1.39, "C5–H6": 1.09, "C5–C7": 1.42, "C7–C9": 1.37}, "bader_charge_e": -2.75, "bader_charges_e": {"C1": -0.87, "C2": -0.59, "C3": 0.04, "H4": 0.05, "C5": 0.02, "H6": 0.06, "C7": -0.48, "H8": -0.05, "C9": -0.92}, "work_function_eV": {"clean": 4.89, "with_it": 4.32}, "d_band_centre_of_the_bonded_atoms_when_clean_eV": -1.53, "largest_move_of_a_slab_atom_Å": 0.34, "wavenumbers_cm-1": "852i 128 198 224 267 277 303 321 355 388 394 411 511 539 703 734 836 896 1004 1146 1323 1400 1456 1549 1778 3038 3058", "structure_Å": "C1 0.00 0.00 0.98; C2 -0.40 1.16 1.55; C3 -0.52 1.93 2.71; H4 -0.21 1.49 3.66; C5 -0.98 3.25 2.70; H6 -0.82 3.87 3.59; C7 -1.63 3.86 1.60; H8 -2.75 2.83 1.38; C9 -1.87 5.04 0.95; Al(s) -1.79 1.20 -0.06; Al(s) 1.56 -0.93 0.04; Ni(s) 0.82 1.54 -0.13; Ni(s) -1.05 -1.23 -0.09; Al(s) -0.08 3.80 -0.05; Ni(s) -2.76 3.42 -0.04; Al(s) -3.44 5.96 0.04; Ni(s) -0.79 6.25 -0.06"}}, "run_times": ["a search for a fragment's poses with the learned potential PET-MAD (73 atoms): 584 s on 16 vCPUs (AMD EPYC).", "a search for a step's saddles with the learned potential PET-MAD (73 atoms): 600 s on 16 vCPUs (Intel Xeon).", "rev-vdW-DF2 search for a saddle and its ends in our DFT code, with the learned potential PET-MAD choosing the steps (73 atoms): 642 s on 16 vCPUs (AMD EPYC).", "rev-vdW-DF2 relaxation of a slab in our DFT code (64 atoms): 23 s on 16 vCPUs (AMD EPYC).", "rev-vdW-DF2 single point on a slab in our DFT code, with a search for lower electronic states, 3 runs (64 to 73 atoms): 12 to 196 s each on 16 vCPUs (AMD EPYC).", "r²SCAN+rVV10 single point on a slab in our DFT code, with a search for lower electronic states, 2 runs (64 to 73 atoms): 68 to 131 s each on 16 vCPUs (AMD EPYC).", "optB88-vdW single point on a slab in our DFT code, with a search for lower electronic states, 2 runs (64 to 73 atoms): 25 to 39 s each on 16 vCPUs (AMD EPYC).", "RPBE single point on a slab in our DFT code, with a search for lower electronic states, 2 runs (64 to 73 atoms): 17 to 60 s each on 16 vCPUs (AMD EPYC).", "searches for saddles and their ends with a learned potential, and not DFT (73 atoms): 25 s on one shared H100.", "rev-vdW-DF2 force constants of an adsorbate by finite differences in our DFT code, 2 runs (73 atoms): 332 to 460 s each on 16 vCPUs (AMD EPYC)."]}